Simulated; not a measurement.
{"formula": "Ba2Ni3Fe8Sb2O22", "space_group": "C2/m", "property": "relaxed structure and formation energy", "method": {"name": "r²SCAN+U (U = 2.4 eV on Ni and 2.5 eV on Fe)", "program": "dft", "known_error": "On oxides and halides with a U in our tests, it missed measured formation enthalpies by 0.03 eV per atom and volumes by 1% on average. Its competing phases and elements may have used any of our builds. Put on one zero, their energies agreed within 0.13 meV per atom in nine of ten, but about one magnetic run in fifty ended in another state."}, "notes": ["A learned potential took the relaxation's first steps, and DFT finished it. No distortion of lower symmetry was looked for, except any that an order of spins or orbitals brings, so the crystal may be unstable against one.", "The values with spin–orbit coupling rest on a further run, with no atom moved and the spins started along c. All the others leave it out.", "The hull is built from a list of measured and predicted phases of these elements, in the same method. Most of those were relaxed by a learned potential and then loosely by DFT, which in a few left the potential's cell as it was.", "The energies of the metals with a U, and of O₂, F₂ and Cl₂, each have a shift that is fitted to measured formation enthalpies.", "A label such as Ni1 counts that element's sites, in the structure's order.", "In our tests on oxides, the gap in r²SCAN with a U missed measured ones by 0.5 eV on average, and was about as often too wide as too narrow.", "r²SCAN+U can choose the wrong magnetic order, or give one to a crystal that really has none.", "With a U, an order of the d orbitals can distort a crystal far more than it really does."], "caution": "Some of these results are doubtful; see the notes after them.", "structure": {"cell": {"a": 10.327, "b": 5.901, "c": 14.25, "beta": 90.11}, "sites": [["Ba", "4i", 0.3307, 0, 0.4256], ["Ni", "2a", 0, 0, 0], ["Ni", "4i", 0.0022, 0, 0.6226], ["Fe", "4i", 0.1669, 0, 0.1717], ["Fe", "4i", 0.333, 0, 0.9549], ["Fe", "8j", 0.084, 0.2508, 0.8285], ["Sb", "4i", 0.3336, 0, 0.6762], ["O", "4i", 0.0003, 0, 0.2394], ["O", "4i", 0.1587, 0, 0.9139], ["O", "4i", 0.1816, 0, 0.5938], ["O", "4i", 0.3329, 0, 0.0906], ["O", "4i", 0.4987, 0, 0.2462], ["O", "8j", 0.0789, 0.239, 0.0868], ["O", "8j", 0.0959, 0.2673, 0.4072], ["O", "8j", 0.2498, 0.2498, 0.7558]], "relaxed_in": "r²SCAN+U (U = 2.4 eV on Ni and 2.5 eV on Fe)", "before_relaxation": {"source": "a calculated one from the Materials Project", "space_group": "P-3m1", "cell": {"a": 6.023, "c": 14.427}, "sites": [["Ba", "2d", "1/3", "2/3", 0.4246], ["Ni", "1a", 0, 0, 0], ["Ni", "2c", 0, 0, 0.3778], ["Fe", "2d", "1/3", "2/3", 0.9536], ["Fe", "6i", 0.1649, 0.8351, 0.1716], ["Sb", "2d", "1/3", "2/3", 0.6759], ["O", "2c", 0, 0, 0.2392], ["O", "2d", "1/3", "2/3", 0.091], ["O", "6i", 0.1555, 0.8445, 0.9134], ["O", "6i", 0.1795, 0.8205, 0.5929], ["O", "6i", 0.4963, 0.5037, 0.2449]]}}, "values": {"formation_energy_eV_per_atom": -1.809, "energy_above_hull_meV_per_atom": 42, "band_gap_eV": 0.77, "gap_is_direct": false, "least_direct_gap_eV": 1.18, "density_g_per_cm3": 5.71, "volume_Å3_per_atom": 11.73, "magnetic_order": "ferrimagnetic", "kind_of_order_is_decided_in_this_method": false, "net_moment_μB_per_formula_unit": 18.0, "formation_energy_with_spin_orbit_eV_per_atom": -1.806, "band_gap_with_spin_orbit_eV": 0.77, "dimensions_of_bonding": 3, "is_polar": false, "nearest_neighbours_Å": {"Fe–O": 1.89, "Ni–O": 1.9, "Sb–O": 1.96, "Ba–O": 2.85}, "neighbours": {"Ba": "12 O at 2.85 to 3.09 Å [BaO₁₂ cuboctahedron]", "Ni1": "6 O (4 at 2.04 and 2 at 2.05 Å) [NiO₆ octahedron]", "Ni2": "4 O (1 at 1.90, 2 at 1.92 and 1 at 1.97 Å) [NiO₄ tetrahedron, angles 102 to 118°]", "Fe1 and Fe3": "6 O at 1.97 to 2.07 Å [FeO₆ octahedron, angles 84 to 97°]", "Fe2": "4 O (3 at 1.89 and 1 at 1.93 Å) [FeO₄ tetrahedron]", "Sb": "6 O (3 at 1.96 and 3 at 2.05 Å) [SbO₆ octahedron, angles 86 to 93°]", "O1": "1 Ni at 1.97 Å and 3 Fe at 1.97 Å", "O2 and O6": "3 Fe at 1.89 to 2.07 Å and 1 Ni at 2.04 to 2.05 Å", "O3 and O7": "1 Ni at 1.90 to 1.92 Å, 1 Sb at 1.96 Å (Ni–O–Sb 130 to 131°) and 3 Ba at 2.85 to 3.08 Å", "O4": "4 Fe (1 at 1.93, 2 at 2.06 and 1 at 2.07 Å)", "O5 and O8": "2 Fe at 2.00 Å, 1 Sb at 2.05 Å and 1 Ba at 3.09 Å"}, "shortest_distances_of_other_pairs_Å": {"Fe–Fe": 2.94, "Ni–Fe": 2.99, "Ba–Ni": 3.49, "Ni–Ni": 3.5, "Ni–Sb": 3.5, "Ba–Sb": 3.57, "Fe–Sb": 3.66, "Ba–Fe": 3.99, "Ba–Ba": 4.0}, "lowest_mixture_of_other_formulas": [{"formula": "NiFe2O4", "space_group": "Imma", "share_of_atoms": 0.568, "formation_energy_eV_per_atom": -1.598, "structure_is_from": "the Materials Project"}, {"formula": "Ba2FeSbO6", "space_group": "Fm-3m", "share_of_atoms": 0.18, "formation_energy_eV_per_atom": -2.432, "structure_is_from": "Alexandria"}, {"formula": "BaSb2O6", "space_group": "P-31m", "share_of_atoms": 0.162, "formation_energy_eV_per_atom": -2.174, "structure_is_from": "the Materials Project"}, {"formula": "Fe2O3", "space_group": "R-3c", "share_of_atoms": 0.09, "formation_energy_eV_per_atom": -1.703, "structure_is_from": "the Materials Project"}], "energy_above_that_mixture_meV_per_atom": 42}, "notes_on_the_results": {"notes": ["The crystal's relaxation began in space group P-3m1 with 37 atoms in the primitive cell, and didn't keep that symmetry.", "Through its 12 O, Ba shares faces with 3 Ba and 4 Sb, edges with 3 Ni and 3 Fe, and corners with 6 Ba and 3 Ni. Through its 6 O, Ni1 shares edges with 6 Fe, and corners with 6 Fe. Through its 4 O, Ni2 shares edges with 3 Ba, and corners with 3 Ba, 3 Fe and 3 Sb. Through their 6 O, Fe1 and Fe3 each share edges with 1 Ba, 1 Ni and 4 Fe, and corners with 1 Ni, 3 Fe (Fe–O–Fe 122 to 124°) and 2 Sb. Through its 4 O, Fe2 shares corners with 3 Ni and 9 Fe (Fe–O–Fe 122 to 124°). Through its 6 O, Sb shares faces with 4 Ba, and corners with 3 Ni and 6 Fe.", "The formation energy is relative to bcc Ba, Ni's fitted energy, Fe's fitted energy, rhombohedral Sb and O₂'s fitted energy.", "No other structure of this formula was found to lie lower.", "The magnetic order is undecided, since the lowest states are too close to rank with confidence.", "The gap depends on the order: in r²SCAN+U and on the same k-points, another state, with opposed spins and no net moment, has a gap that is 0.06 eV wider.", "Occupations of the d shells' natural orbitals, out of 1 for each spin, with U = 2.5 eV on Fe and 2.4 eV on Ni: Ni1, majority 1.00 × 2, 0.99 × 3 and minority 0.99 × 3, 0.17 × 2; Ni2, majority 1.00 × 2, 0.99 × 2, 0.98 and minority 1.00 × 2, 0.99, 0.14, 0.13; Fe2, majority 0.99 × 5 and minority 0.22, 0.21, 0.20, 0.13 × 2; Fe3, majority 1.00 × 3, 0.99 × 2 and minority 0.28, 0.26, 0.10, 0.08 × 2. Other sites are left out.", "The electrons with a U may settle in several states, and this is the lowest that a search found in this cell. The orbitals with a U have less symmetry than the starting structure, and the atoms were free to follow.", "The band gap runs from the top of the valence bands at Γ in the majority spin to the bottom of the conduction bands at Γ in the other. The least direct gap within one spin lies at Γ."]}, "run_times": {"relaxation_and_ground_state": ["The learned potential PET-OMat, first guess at the structure, which DFT may not use (37 atoms): 12 s on 4 vCPUs (AMD EPYC).", "r²SCAN+U single point (37 atoms, 36 k-points, spin-polarised): 27 s on 16 vCPUs (AMD EPYC).", "r²SCAN+U search for the lowest filling of the orbitals, 3 runs (37 atoms, 9 k-points, spin-polarised, light settings): 63 s to 24 min each on 4 vCPUs (Intel Xeon), summing to 44 min.", "r²SCAN+U single point, 88 runs: from 9 s (37 atoms, 16 k-points, spin-polarised, light settings) to 5.0 min (37 atoms, 36 k-points, spin-polarised) on 16 vCPUs, summing to 78 min.", "r²SCAN+U relaxation, 8 runs (spin-polarised): from 34 s (37 atoms, 42 k-points, 6 steps) to 1.8 min (37 atoms, 120 k-points, 2 steps) on 16 vCPUs, summing to 9.6 min.", "r²SCAN+U single point with band energies, 3 runs (37 atoms, spin-polarised): from 21 s (30 k-points, bands at 15 k-points) to 3.6 min (120 k-points, bands at 105 k-points) on 16 vCPUs, summing to 5.2 min.", "r²SCAN+U+SOC single point with band energies (37 atoms, 30 k-points, bands at 15 k-points): 66 s on 16 vCPUs (AMD EPYC).", "Together these used 28 vCPU-hours."]}}